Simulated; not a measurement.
{"material": "amorphous SiO₂/largely crystalline HfO₂ with an oxide layer of Sc, at 10.9×10¹⁴ cations/cm²", "family": "thinner and thicker dipole layers between amorphous silica and largely crystalline hafnia", "design": {"dopant": "Sc", "codopant": null, "share": 50, "cations": 12}, "added_cations_1e14_per_cm2": {"Sc": 10.88}, "method": "Learned potentials made this structure. NEP89 quenched the two films, and PET-MAD relaxed them, and then, with every mass set to 25 u, melted the middle of the stack at 5000 K, held it at 3200 K for 4.5 ps, cooled it to 1400 K in 9 ps and then to 100 K, and relaxed it. r²SCAN at 500 eV (PAW, Γ point, dipole correction) then relaxed it for up to 12 steps, towards 0.12 eV/Å. Atoms tagged 0 stayed where the potentials put them, and those tagged 2 moved as one body. The undoped stacks' and crystalline oxides' values were calculated beforehand in the DFT code, with the same PAW files. A threshold shift is the vacuum step of a blank, which is the same stack with a layer of HfO₂, less this stack's. The blank's layer has as many cations as this one. What HSE06 adds to the blank is taken from a blank with eight. No cell was tested for whether bonds still join the silica to the hafnia.", "check_against_measurements": "At this dose the method failed its check. With La, Al and Y, mean shifts from the blank were 0.37 V off, where predicting no shift gives 0.29, though the three came out in the measured order. From the stack with no layer, which wasn't the check's zero, they were 0.20 V off. The measured values were interpolated or scaled from other doses, and the other elements and quantities are unchecked at this one. Measured with Sc alone, in other stacks: −0.05 V for a whole film of its oxide, with fixed charge taken out (Adachi et al., ECS Transactions 11(4), 157, 2007).", "limits": "There is no silicon channel, gate metal or fixed charge, and the layer was put at the interface by hand. The potentials have no explicit long-range electrostatics. PET-MAD's energies favour large dipoles more than r²SCAN's do, so it probably exaggerates differences between layers. The slab's free faces can set its gap. The melt's height is fixed by an assumed volume for each oxide, which the added thickness mostly repeats.", "note": "This is one small glass. Its step scatters from glass to glass by 0.6 to 1.2 V, depending on the layer, so only the mean of many is a prediction. A state's shares are as the DFT code divides it among the atoms, and another division would give other shares.", "zero_of_the_shifts": "The blank only adds HfO₂ to HfO₂, which should shift nothing, yet its vacuum step lies 0.41 ± 0.05 V from that of the stack with no layer, for an unknown cause. So the zero of these shifts is unsure by about that much, and those from the blank were mostly more negative than the measured ones. This layer's mean shift is negative from the blank and positive from the stack with no layer, so the calculation doesn't show which way it moves a threshold.", "threshold_shift_of_all_cells_V": {"mean": -0.152, "standard_error": 0.078, "cells": 127, "mean_from_the_stack_with_no_layer": 0.263}, "r2SCAN": {"vacuum_step_hafnia_less_silica_eV": -2.176, "slab_gap_eV": 4.189, "highest_filled_state_shares": {"Si": 0.03, "O": 0.94, "Hf": 0.0, "Sc": 0.02}, "lowest_empty_state_shares": {"Si": 0.0, "O": 0.39, "Hf": 0.47, "Sc": 0.14}, "threshold_shift_V": 0.671, "largest_force_left_eV_per_angstrom": 0.085, "dopants": {"Sc": {"effective_coordination_number": 4.78, "oxygen_bond_angstrom": 2.069, "share_of_its_oxygens_on_Si": 0.34, "share_of_its_oxygens_on_Hf": 0.51}}, "Si_O_Si_bridges": 42, "oxygens_on_one_Si": 12, "O_O_bonds": 0}, "structure_from_the_learned_potentials": {"cell_angstrom": [10.5, 10.5, 30.0], "elements": "Si O Si O O O O O O Si O O Si O O O Si O O O Si O O O Si O O O O O Si O Si Si Si Si Si Si O O O O O Si Si O O O Si O O Si O Si Si O O Si O Si O O O O Si O O O O O Si O O Hf O O O O O O O O Hf Hf O Hf O O Hf O O O O O O O O O Hf Hf Hf Hf Hf Hf Hf O Hf O O O O O Hf Hf Hf Hf O O O Hf O O O Hf O O O Hf O O O O O Hf Hf O O O O Hf O Hf O O Sc O Sc O Sc O O Sc O Sc O O O O O Sc O O O Sc Sc Sc O O O Sc Sc O Sc O", "tags": "001010011000010001111111000001010000111000110110110101100110010001101110211221221112112121212112221212111221111211212211222211222212122112121221111111111111111111111111111111", "positions_angstrom": [[4.132, 8.754, 6.086], [2.688, 8.373, 5.384], [2.369, 6.853, 16.149], [7.721, 10.191, 6.447], [9.828, 6.055, 11.543], [3.812, 10.216, 6.694], [1.936, 1.716, 6.204], [5.054, 1.622, 10.153], [5.193, 7.529, 14.905], [5.612, 3.394, 6.798], [0.353, 2.418, 8.294], [10.269, 0.332, 6.8], [8.254, 7.881, 8.621], [9.948, 1.736, 15.13], [8.756, 3.938, 8.056], [3.432, 5.638, 8.504], [9.342, 2.672, 8.888], [2.504, 2.157, 10.844], [4.485, 5.786, 13.156], [7.442, 2.564, 10.53], [4.035, 7.176, 13.768], [5.441, 4.123, 10.996], [9.175, 2.14, 12.523], [1.284, 6.036, 9.851], [0.407, 1.832, 6.756], [3.043, 1.366, 8.474], [9.001, 9.326, 8.604], [4.945, 4.82, 6.374], [0.233, 7.231, 5.705], [0.918, 6.238, 16.447], [9.237, 6.753, 6.144], [3.449, 7.752, 10.105], [8.638, 3.799, 6.429], [2.546, 6.866, 9.129], [3.883, 5.871, 6.949], [1.753, 7.31, 6.231], [0.35, 4.995, 10.734], [6.938, 9.374, 12.128], [3.421, 10.218, 10.696], [9.83, 2.774, 5.928], [2.514, 5.866, 6.054], [5.71, 3.415, 8.402], [1.285, 2.083, 13.223], [2.239, 3.001, 12.186], [7.04, 8.724, 6.228], [6.597, 2.032, 13.124], [10.277, 3.991, 14.24], [8.46, 1.379, 8.41], [5.902, 3.004, 9.976], [4.452, 0.426, 15.51], [4.424, 7.41, 6.974], [8.307, 6.698, 11.553], [5.634, 8.903, 5.424], [7.69, 1.736, 11.956], [10.24, 2.447, 13.692], [9.16, 6.843, 7.767], [8.917, 5.226, 5.716], [3.502, 1.196, 10.024], [7.95, 7.164, 10.032], [3.354, 1.25, 6.905], [6.888, 8.104, 7.75], [9.961, 3.709, 10.168], [7.098, 3.296, 6.132], [4.581, 2.198, 6.394], [8.854, 0.055, 7.56], [3.594, 3.104, 13.085], [7.724, 0.162, 11.542], [1.863, 7.658, 7.851], [7.522, 5.618, 12.477], [3.772, 8.346, 12.655], [4.107, 8.813, 11.142], [8.114, 7.74, 5.481], [9.018, 1.61, 24.562], [6.705, 1.645, 19.093], [10.417, 5.054, 20.822], [6.208, 1.608, 24.612], [9.018, 5.113, 24.559], [5.384, 6.973, 18.942], [1.278, 3.359, 22.8], [3.774, 8.609, 24.563], [5.245, 1.595, 20.678], [7.078, 1.727, 16.962], [1.208, 8.44, 19.034], [10.313, 10.357, 24.188], [0.54, 10.332, 19.315], [4.1, 3.315, 20.51], [3.769, 1.615, 24.558], [7.883, 5.149, 20.929], [7.646, 1.61, 23.089], [2.964, 0.196, 18.609], [3.81, 6.858, 22.603], [0.088, 6.639, 18.919], [9.024, 8.611, 24.562], [9.105, 4.588, 16.54], [7.87, 3.439, 18.918], [3.766, 5.113, 24.563], [6.208, 5.108, 24.613], [3.803, 3.366, 22.603], [0.176, 3.247, 16.404], [5.063, 6.86, 24.189], [6.655, 8.641, 19.185], [2.397, 5.111, 23.087], [9.223, 3.409, 20.439], [9.201, 6.813, 20.492], [4.035, 6.939, 20.52], [6.529, 3.36, 22.799], [10.315, 6.86, 24.184], [8.18, 10.339, 18.835], [5.497, 10.399, 18.803], [7.93, 1.589, 20.843], [4.937, 2.977, 15.665], [9.055, 3.358, 22.605], [1.405, 5.103, 19.458], [1.368, 1.674, 19.115], [7.645, 5.11, 23.088], [4.025, 10.429, 20.433], [9.058, 10.358, 22.605], [0.959, 5.11, 24.61], [8.432, 7.011, 15.362], [9.399, 10.355, 20.522], [0.958, 1.609, 24.616], [6.215, 8.611, 24.614], [6.532, 10.359, 22.797], [5.058, 3.36, 24.186], [2.65, 5.032, 21.022], [7.91, 8.624, 20.888], [6.534, 6.861, 22.802], [5.066, 10.358, 24.187], [1.282, 10.36, 22.8], [3.808, 10.356, 22.606], [2.654, 8.728, 20.784], [9.058, 6.861, 22.602], [2.759, 3.476, 18.921], [2.401, 8.611, 23.089], [2.394, 1.61, 23.089], [2.663, 1.611, 20.885], [5.109, 5.104, 20.636], [1.284, 6.862, 22.794], [2.573, 6.775, 19.142], [10.309, 3.358, 24.189], [10.41, 8.459, 20.634], [7.65, 8.61, 23.09], [0.965, 8.608, 24.612], [6.1, 8.636, 17.063], [6.575, 5.152, 19.273], [0.196, 1.47, 17.42], [7.076, 8.467, 15.08], [2.609, 7.116, 14.577], [7.224, 3.698, 16.547], [10.284, 8.725, 17.377], [7.135, 4.178, 14.637], [3.378, 2.132, 14.838], [0.243, 3.593, 18.659], [4.052, 3.853, 17.185], [3.454, 5.712, 16.655], [7.965, 10.16, 15.601], [7.99, 6.934, 18.799], [6.39, 9.741, 13.611], [10.428, 1.778, 20.573], [8.652, 5.27, 14.273], [5.204, 8.7, 20.666], [5.317, 3.2, 18.768], [6.021, 5.116, 17.238], [4.224, 9.875, 17.144], [9.336, 10.493, 16.996], [5.134, 6.834, 16.877], [5.74, 8.935, 11.102], [2.939, 8.218, 16.961], [2.212, 3.096, 16.18], [9.568, 6.787, 17.056], [5.679, 4.292, 12.933], [1.408, 4.335, 11.811], [6.433, 0.984, 15.0], [8.022, 8.135, 12.365]]}, "structure_after_r2SCAN": {"cell_angstrom": [10.5, 10.5, 30.0], "elements": "Si O Si O O O O O O Si O O Si O O O Si O O O Si O O O Si O O O O O Si O Si Si Si Si Si Si O O O O O Si Si O O O Si O O Si O Si Si O O Si O Si O O O O Si O O O O O Si O O Hf O O O O O O O O Hf Hf O Hf O O Hf O O O O O O O O O Hf Hf Hf Hf Hf Hf Hf O Hf O O O O O Hf Hf Hf Hf O O O Hf O O O Hf O O O Hf O O O O O Hf Hf O O O O Hf O Hf O O Sc O Sc O Sc O O Sc O Sc O O O O O Sc O O O Sc Sc Sc O O O Sc Sc O Sc O", "tags": "001010011000010001111111000001010000111000110110110101100110010001101110211221221112112121212112221212111221111211212211222211222212122112121221111111111111111111111111111111", "positions_angstrom": [[4.132, 8.754, 6.086], [2.688, 8.373, 5.384], [1.994, 7.063, 15.928], [7.721, 10.191, 6.447], [9.73, 6.103, 11.495], [3.812, 10.216, 6.694], [1.936, 1.716, 6.204], [4.971, 1.708, 10.23], [4.877, 7.616, 14.777], [5.612, 3.394, 6.798], [0.353, 2.418, 8.294], [10.269, 0.332, 6.8], [8.254, 7.881, 8.621], [9.759, 1.773, 15.02], [8.756, 3.938, 8.056], [3.432, 5.638, 8.504], [9.342, 2.672, 8.888], [2.376, 2.207, 10.799], [4.228, 5.9, 12.978], [7.385, 2.624, 10.478], [3.758, 7.266, 13.613], [5.377, 4.223, 10.92], [9.13, 2.11, 12.39], [1.251, 6.068, 9.838], [0.407, 1.832, 6.756], [3.043, 1.366, 8.474], [9.001, 9.326, 8.604], [4.945, 4.82, 6.374], [0.233, 7.231, 5.705], [0.524, 6.513, 16.239], [9.237, 6.753, 6.144], [3.424, 7.78, 10.073], [8.638, 3.799, 6.429], [2.546, 6.866, 9.129], [3.883, 5.871, 6.949], [1.753, 7.31, 6.231], [0.276, 5.057, 10.702], [6.818, 9.428, 12.008], [3.32, 10.282, 10.65], [9.83, 2.774, 5.928], [2.514, 5.866, 6.054], [5.71, 3.415, 8.402], [1.194, 2.208, 13.218], [2.134, 3.085, 12.114], [7.04, 8.724, 6.228], [6.536, 2.1, 13.031], [10.019, 4.039, 14.142], [8.46, 1.379, 8.41], [5.848, 3.059, 9.966], [4.153, 0.604, 15.313], [4.424, 7.41, 6.974], [8.213, 6.754, 11.512], [5.634, 8.903, 5.424], [7.619, 1.77, 11.868], [10.099, 2.494, 13.603], [9.16, 6.843, 7.767], [8.917, 5.226, 5.716], [3.436, 1.263, 10.025], [7.865, 7.168, 9.994], [3.354, 1.25, 6.905], [6.888, 8.104, 7.75], [9.934, 3.728, 10.167], [7.098, 3.296, 6.132], [4.581, 2.198, 6.394], [8.854, 0.055, 7.56], [3.501, 3.189, 12.987], [7.627, 0.205, 11.442], [1.863, 7.658, 7.851], [7.383, 5.706, 12.415], [3.609, 8.502, 12.574], [4.019, 8.892, 11.068], [8.114, 7.74, 5.481], [8.585, 1.898, 24.35], [6.323, 1.879, 18.9], [10.013, 5.336, 20.627], [5.776, 1.896, 24.401], [8.586, 5.4, 24.348], [5.008, 7.225, 18.788], [0.846, 3.647, 22.589], [3.341, 8.897, 24.352], [4.842, 1.848, 20.496], [6.77, 1.909, 16.786], [0.795, 8.719, 18.86], [9.88, 10.645, 23.977], [0.202, 10.606, 19.218], [3.711, 3.569, 20.319], [3.336, 1.903, 24.346], [7.469, 5.432, 20.72], [7.213, 1.898, 22.878], [2.577, 0.461, 18.397], [3.377, 7.146, 22.392], [-0.305, 6.911, 18.739], [8.592, 8.899, 24.351], [8.751, 4.782, 16.352], [7.472, 3.705, 18.71], [3.333, 5.401, 24.352], [5.775, 5.396, 24.402], [3.371, 3.654, 22.392], [-0.18, 3.434, 16.264], [4.63, 7.147, 23.977], [6.262, 8.911, 18.99], [1.964, 5.398, 22.876], [8.828, 3.693, 20.225], [8.789, 7.087, 20.287], [3.625, 7.212, 20.321], [6.096, 3.648, 22.588], [9.883, 7.147, 23.973], [7.798, 10.579, 18.652], [5.107, 10.662, 18.607], [7.524, 1.864, 20.635], [4.597, 3.184, 15.578], [8.622, 3.646, 22.394], [1.01, 5.395, 19.261], [0.983, 1.946, 18.955], [7.213, 5.398, 22.877], [3.62, 10.695, 20.229], [8.625, 10.646, 22.393], [0.526, 5.398, 24.399], [8.089, 7.176, 15.21], [9.007, 10.639, 20.329], [0.526, 1.896, 24.405], [5.782, 8.899, 24.403], [6.099, 10.646, 22.585], [4.625, 3.648, 23.975], [2.242, 5.346, 20.821], [7.486, 8.887, 20.696], [6.101, 7.149, 22.591], [4.633, 10.646, 23.976], [0.849, 10.648, 22.589], [3.376, 10.644, 22.394], [2.243, 9.001, 20.603], [8.626, 7.149, 22.391], [2.37, 3.755, 18.762], [1.968, 8.899, 22.877], [1.962, 1.898, 22.878], [2.256, 1.886, 20.695], [4.698, 5.354, 20.438], [0.852, 7.149, 22.583], [2.184, 7.077, 18.927], [9.876, 3.646, 23.978], [9.983, 8.73, 20.439], [7.217, 8.898, 22.878], [0.532, 8.896, 24.4], [5.687, 8.87, 16.886], [6.166, 5.412, 19.083], [-0.296, 1.737, 17.366], [6.718, 8.59, 14.944], [2.292, 7.212, 14.351], [6.812, 3.896, 16.416], [9.919, 9.001, 17.225], [6.828, 4.31, 14.508], [3.074, 2.278, 14.737], [-0.138, 3.884, 18.48], [3.646, 4.073, 17.03], [3.037, 5.92, 16.51], [7.602, 10.304, 15.449], [7.608, 7.218, 18.579], [6.152, 9.822, 13.433], [10.021, 2.069, 20.392], [8.399, 5.373, 14.225], [4.788, 8.98, 20.462], [4.934, 3.426, 18.574], [5.636, 5.372, 17.063], [3.856, 10.09, 16.942], [8.956, 10.751, 16.788], [4.704, 7.061, 16.746], [5.645, 8.972, 10.977], [2.595, 8.436, 16.69], [1.863, 3.229, 16.094], [9.187, 7.054, 16.89], [5.47, 4.419, 12.842], [1.315, 4.426, 11.813], [6.167, 1.109, 14.818], [7.903, 8.21, 12.286]]}, "run_times": ["melt and quench of 2 cells with the learned potential PET-MAD, 64 runs (174 atoms): 2,165 to 7,647 s each on 4 vCPUs (AMD EPYC, Intel Xeon).", "r²SCAN relaxation, 128 runs (174 atoms): 92 to 1,336 s each on 16 vCPUs (AMD EPYC, Intel Xeon).", "HSE06 single point, 4 runs (174 atoms): 486 to 856 s each on 16 vCPUs (AMD EPYC, Intel Xeon)."]}